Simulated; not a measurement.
{"formula": "Cu2CdGeTe3S", "space_group": "Cm", "property": "point defect", "of": {"defect": "interstitial H"}, "method": {"name": "r²SCAN+rVV10 supercell at one k-point, searched from several starting structures in PBEsol, corrected for its size, and set against HSE06's band edges", "program": "VASP 6.6.1, with our DFT code for the band edges and the permittivity, and pydefect 0.10.1 for the correction", "known_error": "Hydrogen's levels were 0.07 eV from measured ones on average in eight semiconductors; formation energies were 0.5 eV off for Schottky and Frenkel pairs, nearly all in halides, and a like calculation of neutral oxygen vacancies was 0.8 eV off."}, "notes": ["Charges from +1 to −1 were calculated, in a supercell of 48 atoms whose images lie 11.0 Å apart. There, at one mean-value k-point, away from Γ, VASP relaxed twelve defect structures with PBEsol, and then, with r²SCAN+rVV10, the best at each charge that the defect held. A relaxation stops, often at its first step in the second functional, once it is predicted to gain under 4 meV more in the first or 8 meV in the second, and that gain is counted. One that runs out of steps may have up to 50 meV left. The size correction (after Kumagai and Oba) uses a static permittivity of 12.4 to 13.9 by axis, from our DFT code's perturbation theory with r²SCAN. That functional gives this crystal a direct gap of only 0.28 eV, so the permittivity is a rough one, from a coarse k-mesh that avoids the points of high symmetry.", "H₂ is taken as no richer than at 1000 K and 1 bar, and all else is at 0 K. Steam and hydrogen's other gaseous compounds are counted only as solids at 0 K, so in a crystal that hydrogen reduces easily the true formation energy is higher.", "The remaining notes are on the crystal's structure and ground state.", "The ground state's two gaps alone don't show whether spin–orbit coupling has inverted the bands.", "r²SCAN+rVV10 puts Cu's and Ag's filled d levels too high, so such a compound's gap is typically 0.6 to 1.1 eV too narrow, and can close."], "caution": "Some of these results are doubtful; see the notes after them.", "values": {"host_band_gap_eV": 0.76, "stable_charges": [1, -1], "further_charges_may_be_stable": true, "transition_levels": [{"charges": "+1/-1", "above_valence_band_eV": 0.72, "below_conduction_band_eV": 0.04}], "formation_energy_with_fermi_level_at_valence_band_top_eV": {"+1": 1.27, "-1": 2.71}, "formation_energy_with_fermi_level_in_mid_gap_eV": 1.65, "growth_for_these_energies": {"favours_the_defect": "most", "chemical_potentials_from_elements_at_0_K_eV": {"H": -0.71}, "in_equilibrium_with": ["H₂ gas at 1000 K and 1 bar"]}}, "structure": {"cell": {"a": 8.445, "b": 8.477, "c": 7.086, "beta": 125.56}, "sites": [["Cu", "4b", 0, 0.2242, 0], ["Cd", "2a", 0.4713, 0, 0.4572], ["Ge", "2a", 0.0076, 0, 0.4664], ["Te", "2a", 0.6253, 0, 0.1921], ["Te", "4b", 0.1309, 0.2377, 0.7524], ["S", "2a", 0.0962, 0, 0.2144]], "relaxed_in": "r²SCAN+rVV10", "starting_structure": "a calculated one from the Open Quantum Materials Database"}, "ground_state": {"method": "r²SCAN+rVV10", "program": "our DFT code", "energy_above_hull_meV_per_atom": 34, "magnetic_order": "none"}, "notes_on_the_results": {"notes": ["Aligned by the mean electrostatic potential, HSE06's valence-band top lies 0.43 eV below r²SCAN+rVV10's, and its conduction-band bottom 0.12 eV above r²SCAN+rVV10's, whose gap is 0.21 eV with the supercell's settings. These values leave out spin–orbit coupling, which narrows the ground state's gap by 0.08 eV. Unless it is said below, a deep level stays put while those edges move, so its depth changes by that edge's shift.", "The level (+1/−1) takes more than one electron at once, but there the charge 0 lies 0.02 eV higher by a hydrogen-like estimate, so near that a negative U isn't shown.", "At a charge of +1, it has 1 S at 1.37 Å, and one Cu atom has moved 0.8 Å away from it. At a charge of −1, it has 1 Cu at 1.65 Å and 1 Cd at 1.92 Å.", "The level (+1/−1) lies so near the conduction-band bottom that the charge −1 may not be stable. Only its likeliest places were calculated, so a lower one may have been missed. Only the nearest neighbours are listed, so longer bonds may be left out."]}, "run_times": {"this_property": ["Our DFT code, r²SCAN single point, 2 runs (8 atoms): 8 s (48 k-points) and 20 s (200 k-points) on 4 vCPUs (AMD EPYC).", "Our DFT code, r²SCAN single point with band energies (8 atoms, 120 k-points, bands at 172 k-points): 15 s on 16 vCPUs (AMD EPYC).", "Our DFT code, r²SCAN single point with band energies, 2 runs (8 atoms): 13 s (120 k-points, bands at 10 k-points) and 16 s (100 k-points, bands at 4 k-points) on 4 vCPUs.", "Our DFT code, HSE06 single point with band energies, 2 runs (8 atoms, 75 k-points): 62 s (bands at 3 k-points) and 2.4 min (bands at 5 k-points) on 16 vCPUs.", "Our DFT code, HSE06 single point (8 atoms, 75 k-points): 70 s on 16 vCPUs (AMD EPYC).", "Our DFT code, r²SCAN DFPT permittivity and Born charges with their ground state (8 atoms, 45 k-points): 10 min on 4 vCPUs (Intel Xeon 6975P-C).", "Our DFT code, r²SCAN DFPT Γ-point phonons with their ground state (8 atoms, 45 k-points): 47 min on 4 vCPUs (Intel Xeon 6975P-C).", "pydefect, finite-size charge corrections, 12 runs: 2 to 3 s each on 4 vCPUs (AMD EPYC), summing to 29 s.", "Its runs, timed or not, include those on the perfect crystal, and any on an element, but not those behind its hull of competing phases."]}}